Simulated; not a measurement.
{"formula": "Ce2Pt2Cd", "space_group": "P4/mbm", "property": "a calculation that gave no result", "of": {"calculation": "a slab", "settings": {"faces": 3, "most_electrons": 2100, "hybrid_electrons": 1200, "states": true, "thickness": 12, "hybrid": false}, "face": "(1 1 0)", "cut": "2 of 2"}, "method": {"name": "a slab, for the crystal as relaxed in r²SCAN", "program": "dft"}, "notes": ["The remaining notes are on the crystal's structure and ground state.", "r²SCAN leaves the 4f electron of trivalent Ce at the Fermi level, which can make an insulator a metal. A partly filled 4f shell has several states in r²SCAN, and a calculation can end in one that is up to 0.1 eV per atom above the lowest.", "r²SCAN can give a metal moments that are too large, or that the real one lacks, and can choose the wrong order."], "caution": "Some of these results are doubtful; see the notes after them.", "structure": {"cell": {"a": 7.837, "c": 3.839}, "sites": [["Ce", "4g", 0.1709, 0.6709, 0], ["Pt", "4h", 0.3678, 0.8678, 0.5], ["Cd", "2b", 0, 0, 0.5]], "relaxed_in": "r²SCAN", "starting_structure": "a calculated one from the Materials Project"}, "ground_state": {"method": "r²SCAN", "program": "dft", "energy_above_hull_meV_per_atom": 0, "magnetic_order": "antiferromagnetic", "kind_of_order_is_decided_in_this_method": false}, "notes_on_the_results": {"notes": ["Those differ slightly, which adds to the error of any difference between the runs, and can by itself fail a check.", "The slab of (1 1 0) gave no values. A run needed more time or memory than it was given.", "The remaining notes are on the crystal's structure and ground state.", "The magnetic order is undecided, since the lowest states are too close to rank with confidence.", "In its magnetic order, a distortion shifts atoms by up to 0.01 Å, which is averaged out in the structure that is given."]}, "run_times": {"this_calculation": ["The learned potential PET-OMat, first guess at the structure, which DFT may not use (20 atoms): 10 s on 4 vCPUs (Intel Xeon).", "The learned potential PET-OMat, screening and relaxations of candidate slabs, 4 runs (at most 96 atoms): from 46 s (1 face) to 4.4 min (9 faces) on 16 vCPUs, summing to 7.1 min.", "r²SCAN relaxation in a fixed cell, with its SCF unconverged, 7 runs (40 atoms, spin-polarised, cell with vacuum): from 54 min (25 k-points) to 82 min (20 k-points) on 16 vCPUs, summing to 7.3 h.", "r²SCAN relaxation in a fixed cell (40 atoms, 20 k-points, spin-polarised, cell with vacuum, 5 steps): 3.0 h on 32 vCPUs (AMD EPYC).", "r²SCAN single point, with its SCF unconverged (40 atoms, 35 k-points, spin-polarised, cell with vacuum): 1.7 h on 16 vCPUs (AMD EPYC).", "r²SCAN single point (40 atoms, 35 k-points, spin-polarised, cell with vacuum): 4.7 h on 32 vCPUs (Intel Xeon).", "r²SCAN single point, 2 runs (spin-polarised): 6.2 min (20 atoms, 420 k-points) and 35 min (40 atoms, 35 k-points, cell with vacuum) on 16 vCPUs (AMD EPYC).", "r²SCAN relaxation in a fixed cell (40 atoms, 20 k-points, spin-polarised, cell with vacuum, 11 steps): 30 min on 16 vCPUs (AMD EPYC).", "r²SCAN relaxation in a fixed cell, unfinished, 2 runs (40 atoms, 25 k-points, spin-polarised, cell with vacuum): 5.0 h each on 32 vCPUs (AMD EPYC).", "r²SCAN relaxation in a fixed cell, out of memory, 2 runs (40 atoms, 20 k-points, spin-polarised, cell with vacuum): 2 s each on 32 vCPUs (AMD EPYC).", "Together these used 731 vCPU-hours."]}}